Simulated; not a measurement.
{"material": "amorphous Ta₆₅Zn₃₅ oxide", "family": "optical oxide films and glasses", "design": {"base": "Ta", "second": "Zn", "second_percent": 35, "third": null, "third_percent": 0, "fourth": null, "fourth_percent": 0}, "nominal_atomic_percent": {"O": 66.39, "Ta": 21.85, "Zn": 11.76}, "method": "One cell of this glass, which learned potentials quenched from the melt and DFT then relaxed. One cell's values scatter about the glass's. Springs kept the hot anions from pairing. So fast a quench leaves more disorder than a real glass has, and the composition may really crystallise or unmix. VASP then calculated the cells in r²SCAN+rVV10 at one k-point, without spin. A cell counts as relaxed if no force is over 0.15 eV/Å. A learned potential proposes how the ions follow a strain or a field, and directions in which it slides are pinned. That can leave one cell's modulus a fifth too high. The moduli are Voigt's averages, an upper bound. Neighbours are counted within 1.32 times the cation's usual distance to its three nearest anions, and their means are over the cations. The mean bond length averages each kind of bond's median. The formation energy is from the elements' crystals and molecules, whose runs had their own cutoff and k-meshes, with no correction. The electrons' responses are plain r²SCAN's. The spectrum is of independent electrons on a finer mesh, with the empty bands raised by HSE06's shift. Tauc's line is fitted where α is 30,000 to 200,000 per cm, and no gap is given where it ends well below the cells' lowest transitions. The index is at 633 nm, from ε∞ in a finite field, with that spectrum's dispersion.", "check_against_measurements": {"summary": "Against measurements on dense films and bulk glasses of oxides and oxynitrides, this method's mean error, and its root-mean-square error in a change, were: density 1% low and 5% (45 cases); Young's modulus 18% low and 21% (29 cases); index 1% high and 3% (34 cases); dielectric constant κ 3% low and 37% (76 cases); Tauc gap 13% low and 23% (31 cases, and 1 with no value). Over amorphous materials of all sorts, they were 1% high and 2% for 50 bond lengths, and 1% high and 13% for 53 coordination numbers. No formation energy or thermal conductivity was compared.", "properties": {"density": {"bar": "met", "least_change_taken_as_resolved": "12%"}, "Young's modulus": {"bar": "missed, with an error in a change of 21% (23% among films), against a bar of 11% and 64% for predicting no change", "least_change_taken_as_resolved": "26%"}, "refractive index": {"bar": "missed, with an error in a change of 4.1% among films, against a bar of 3.5% and 19% for predicting no change", "least_change_taken_as_resolved": "7%"}, "dielectric constant κ": {"bar": "missed, with an error in a change of 37% (45% among films), against a bar of 15% and 90% for predicting no change", "least_change_taken_as_resolved": "57%"}, "Tauc gap": {"bar": "missed, with an error in a change of 23%, against a bar of 9% and 39% for predicting no change", "least_change_taken_as_resolved": "26%"}, "mean bond length": {"bar": "missed, with an error in a change of 2.7% among films, against a bar of 2% and 22% for predicting no change", "least_change_taken_as_resolved": "4%"}, "mean coordination number": {"bar": "missed, with an error in a change of 13% (15% among films), against a bar of 10% and 69% for predicting no change", "least_change_taken_as_resolved": "17%"}}}, "atoms_in_the_cell": {"O": 67, "Ta": 22, "Zn": 12}, "density_g_per_cm3": 7.502, "youngs_modulus_gpa": 98.648, "mean_coordination": 5.324, "mean_bond_length_angstrom": 1.982, "formation_energy_ev_per_atom": -2.692, "static_dielectric_constant": 17.79, "refractive_index": 2.108, "tauc_gap_ev": 4.692, "bulk_modulus_gpa": 61.197, "shear_modulus_gpa": 40.057, "electronic_dielectric_constant": 4.271, "hse06_gap_between_levels_at_gamma_ev": 4.549, "failures": [], "structure_from_the_learned_potential": {"cubic_cell_side_angstrom": 10.95, "positions_angstrom": {"O": [[4.882, 9.188, 8.251], [7.552, 8.794, 1.903], [1.426, 4.084, 6.855], [8.829, 0.112, 5.887], [6.488, 0.32, 7.203], [1.847, 5.389, 8.775], [10.014, 9.284, 2.884], [2.976, 10.522, 9.574], [10.411, 2.388, 5.606], [3.895, 5.129, 7.048], [2.038, 4.722, 1.763], [5.147, 8.426, 2.967], [3.508, 7.461, 6.339], [1.025, 9.692, 1.375], [7.418, 0.127, 3.339], [3.16, 1.82, 6.185], [3.713, 4.446, 10.464], [5.923, 6.547, 4.736], [1.428, 0.833, 4.584], [0.869, 1.646, 7.457], [2.533, 9.657, 3.491], [7.335, 9.045, 4.887], [3.273, 7.273, 9.569], [5.783, 8.407, 10.785], [7.443, 3.464, 9.152], [8.238, 8.068, 9.522], [7.375, 3.186, 2.743], [4.985, 10.383, 5.196], [8.687, 0.878, 8.8], [9.285, 6.872, 0.817], [9.574, 8.156, 6.762], [4.179, 1.806, 3.168], [9.34, 5.645, 8.992], [3.037, 6.699, 3.564], [5.9, 3.283, 0.262], [8.732, 5.335, 6.555], [8.751, 4.065, 0.9], [1.114, 7.591, 7.617], [0.761, 4.241, 10.514], [5.243, 4.431, 2.421], [2.291, 10.036, 6.832], [10.499, 4.745, 3.464], [10.23, 3.08, 8.538], [6.944, 5.823, 10.665], [5.212, 2.72, 8.265], [3.486, 9.554, 0.837], [1.234, 6.051, 5.301], [6.917, 6.377, 2.057], [10.095, 0.799, 2.795], [4.993, 3.995, 4.963], [5.773, 1.018, 9.976], [2.73, 2.492, 8.994], [6.441, 1.798, 4.973], [3.378, 1.717, 0.418], [0.815, 7.086, 10.878], [1.705, 1.002, 2.114], [1.974, 3.637, 4.144], [10.606, 10.442, 7.843], [8.675, 6.999, 4.072], [8.492, 0.915, 0.758], [9.558, 9.495, 0.382], [8.192, 2.479, 6.94], [0.636, 7.157, 2.61], [0.246, 9.494, 5.002], [6.806, 6.942, 7.476], [3.31, 6.932, 1.062], [0.657, 0.714, 10.416]], "Ta": [[0.613, 9.216, 6.842], [6.892, 4.549, 1.23], [8.62, 10.505, 2.041], [6.842, 1.535, 8.568], [2.409, 5.8, 10.783], [7.423, 7.569, 0.258], [6.845, 10.917, 5.301], [4.157, 8.867, 9.873], [1.194, 3.529, 8.755], [2.246, 6.146, 6.912], [8.537, 7.112, 7.924], [4.473, 2.679, 10.126], [5.65, 2.867, 3.643], [6.935, 7.605, 3.603], [9.789, 1.202, 7.076], [2.147, 0.137, 0.364], [0.697, 10.585, 3.217], [1.254, 5.494, 3.399], [1.373, 2.51, 5.579], [10.734, 8.071, 1.145], [8.71, 4.019, 7.982], [3.428, 8.286, 2.462]], "Zn": [[4.105, 9.271, 6.513], [9.052, 2.436, 1.955], [9.769, 0.183, 10.244], [5.23, 6.459, 6.603], [9.386, 5.373, 4.794], [4.5, 5.564, 3.829], [2.57, 0.688, 7.938], [9.371, 8.694, 4.821], [4.314, 3.304, 6.67], [2.593, 2.794, 2.259], [3.488, 0.465, 4.498], [9.988, 5.171, 10.865]]}}, "structure_relaxed_by_dft": {"cubic_cell_side_angstrom": 10.892, "positions_angstrom": {"O": [[4.801, 9.186, 8.311], [7.501, 8.757, 1.862], [1.466, 4.052, 6.865], [8.82, 0.156, 5.795], [6.514, 0.194, 7.191], [1.765, 5.309, 8.791], [9.922, 9.284, 2.836], [2.781, 10.353, 9.517], [10.341, 2.51, 5.632], [3.916, 5.063, 7.162], [2.064, 4.806, 1.73], [5.138, 8.446, 2.958], [3.524, 7.388, 6.316], [1.027, 9.669, 1.342], [7.27, 0.223, 3.271], [3.129, 1.788, 6.123], [3.723, 4.418, 10.4], [5.869, 6.525, 4.692], [1.296, 0.858, 4.588], [0.879, 1.635, 7.41], [2.536, 9.701, 3.462], [7.377, 9.023, 4.779], [3.24, 7.12, 9.374], [5.723, 8.328, 10.726], [7.452, 3.328, 9.226], [8.215, 8.017, 9.445], [7.372, 3.247, 2.814], [4.99, 10.297, 5.185], [8.674, 0.801, 8.738], [9.224, 6.827, 0.811], [9.569, 8.09, 6.674], [4.176, 1.768, 3.169], [9.294, 5.597, 8.941], [3.006, 6.728, 3.49], [5.875, 3.208, 0.307], [8.576, 5.287, 6.536], [8.723, 4.039, 0.92], [1.126, 7.551, 7.622], [0.758, 4.131, 10.511], [5.196, 4.394, 2.407], [2.322, 9.969, 6.689], [10.46, 4.688, 3.462], [10.165, 3.021, 8.475], [6.904, 5.755, 10.567], [5.257, 2.674, 8.203], [3.527, 9.636, 0.845], [1.293, 6.01, 5.307], [6.831, 6.363, 2.001], [9.983, 0.841, 2.769], [4.941, 4.001, 4.949], [5.687, 0.95, 9.934], [2.775, 2.424, 8.918], [6.384, 1.819, 5.051], [3.355, 1.734, 0.437], [0.814, 7.041, 10.829], [1.65, 1.048, 2.117], [2.015, 3.651, 4.091], [10.602, 10.384, 7.747], [8.615, 6.876, 4.014], [8.391, 0.958, 0.724], [9.497, 9.476, 0.359], [8.099, 2.43, 6.946], [0.566, 7.155, 2.633], [0.292, 9.379, 4.901], [6.762, 7.039, 7.378], [3.342, 7.06, 0.938], [0.649, 0.887, 10.344]], "Ta": [[0.645, 9.138, 6.755], [6.859, 4.519, 1.225], [8.5, 10.497, 2.004], [6.824, 1.44, 8.544], [2.409, 5.756, 10.727], [7.369, 7.515, 0.22], [6.831, 10.868, 5.259], [4.042, 8.741, 9.883], [1.184, 3.424, 8.75], [2.276, 6.1, 6.97], [8.501, 7.069, 7.828], [4.481, 2.638, 10.058], [5.632, 2.849, 3.655], [6.897, 7.57, 3.558], [9.754, 1.207, 7.041], [2.116, 0.197, 0.355], [0.657, 10.567, 3.199], [1.247, 5.513, 3.41], [1.371, 2.547, 5.538], [10.651, 8.049, 1.126], [8.622, 3.973, 7.992], [3.425, 8.327, 2.43]], "Zn": [[4.156, 9.182, 6.517], [9.065, 2.476, 2.028], [9.745, 0.247, 10.228], [5.236, 6.34, 6.571], [9.242, 5.216, 4.76], [4.443, 5.551, 3.788], [2.536, 0.617, 7.885], [9.384, 8.545, 4.72], [4.298, 3.255, 6.639], [2.619, 2.807, 2.251], [3.461, 0.428, 4.493], [9.963, 5.136, 10.82]]}}, "run_times": ["melt and quench on the learned potential PET-MAD-S 1.6 (with VASP's single points, to correct its pressure), 6 runs (99 to 101 atoms): 4,077 to 11,780 s each on 4 vCPUs (AMD EPYC, Intel Xeon).", "r²SCAN+rVV10 relaxation in VASP, 6 runs (99 to 101 atoms): 1,154 to 2,786 s each on 16 vCPUs (AMD EPYC, Intel Xeon).", "r²SCAN response to a field in VASP, 4 runs (101 atoms): 1,913 to 4,194 s each on 16 vCPUs (AMD EPYC).", "r²SCAN+rVV10 force constants in VASP, 4 runs (101 atoms): 928 to 1,808 s each on 16 vCPUs (AMD EPYC, Intel Xeon).", "r²SCAN+rVV10 elastic constants in VASP, 6 runs (99 to 101 atoms): 1,846 to 3,113 s each on 16 vCPUs (AMD EPYC, Intel Xeon).", "HSE06 levels in VASP, 4 runs (101 atoms): 197 to 700 s each on 16 vCPUs (AMD EPYC, Intel Xeon).", "r²SCAN optical spectrum in VASP, 4 runs (101 atoms): 632 to 1,400 s each on 16 vCPUs (AMD EPYC, Intel Xeon).", "r²SCAN response to a field in VASP (again, by damped steps, as the Born charges had missed their sum rule) (101 atoms): 3,759 s on 16 vCPUs (Intel Xeon)."]}